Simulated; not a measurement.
{"formula": "W", "space_group": "Im-3m", "property": "dilute substitutional solute", "of": {"solute": "Zr"}, "method": {"name": "r²SCAN supercell, relaxed in a fixed cell and corrected for its strain", "program": "dft", "known_error": "In pure non-magnetic metals, plain r²SCAN missed 22 measured heats of solution by 0.13 eV on average and up to 0.5, 32 changes of volume by 0.6 Å³ and up to 3.8, with transition metals' the worst, and 18 bindings with a vacancy by 0.07 eV and up to 0.2, and all three heats at saturation were 0.3 to 0.7 eV too high."}, "notes": ["One atom of Zr took the place of one of W in a supercell of 54 atoms that repeats every 9.5 Å, and the atoms were relaxed in the fixed cell.", "No site between the atoms was calculated. Each relaxation kept its starting symmetry, so a lower form with less would have been missed. Zero-point motion and the entropy of vibrations are left out.", "The values leave out spin–orbit coupling."], "values": {"replaces": "W", "heat_of_solution_from_its_element_eV": 0.2, "heat_of_solution_at_saturation_eV": 0.6, "change_of_volume_Å3_per_solute_atom": 4.1, "strongest_binding_with_a_neighbouring_vacancy_eV": 0.23}, "structure": {"cell": {"a": 3.169}, "sites": [["W", "2a", 0, 0, 0]], "relaxed_in": "r²SCAN", "starting_structure": "a measured one from the Crystallography Open Database"}, "ground_state": {"method": "r²SCAN", "program": "dft", "energy_above_hull_meV_per_atom": 0, "magnetic_order": "none"}, "notes_on_the_results": {"notes": ["Its heat of solution is 0.20 eV, counted from ω-Zr (space group P6/mmm, lower in r²SCAN than its usual form). At saturation the heat is 0.60 eV, with a chemical potential, counted from the element at 0 K, of −0.40 eV for Zr, in equilibrium with solid ZrW₂ from the Materials Project. The higher that is, the less dissolves.", "Relaxing moves the nearest atoms: 14 W by 0.03 Å outwards on average. By the cell's stress and the host's bulk modulus, each atom of Zr would swell the crystal by 4.1 Å³, or 26% of a mean atom's volume. For the fixed cell's strain, 0.01 eV has been taken off its energy there. The Zr has next to no moment.", "Its binding energy with a vacancy of W at 2.74 Å is 0.23 eV, so they attract. There the Zr moves 0.20 Å towards the empty site. With other neighbours it is −0.37 eV for W at 3.17 Å. Each is counted from the solute and the vacancy in cells of their own, with every cell corrected for its strain."]}, "run_times": {"this_property": ["Choice of a supercell: 3 s on 16 vCPUs (Intel Xeon).", "r²SCAN single point, 3 runs (1 atom, 24×24×24 k-mesh): 5 s each on 4 vCPUs (AMD EPYC), summing to 15 s.", "r²SCAN single point, 10 runs: from 24 s (54 atoms, 3×3×3 k-mesh, spin-polarised) to 2.9 min (53 atoms, 256 k-points) on 16 vCPUs (AMD EPYC), summing to 11 min.", "r²SCAN relaxation in a fixed cell, 8 runs (3×3×3 k-mesh): from 15 s (54 atoms, 4 steps) to 45 s (53 atoms, 5 steps) on 16 vCPUs (AMD EPYC), summing to 3.4 min.", "Together these used 3.7 vCPU-hours.", "Its runs, timed or not, include those on the perfect crystal, but not any shared ones behind its elements' energies and its competing phases."]}}